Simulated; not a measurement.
{"material": "Pm-3m SrMg(100) on C2/m TiO(20-1)", "family": "joints between two conductors", "design": {"substrate": "TiO", "film": "SrMg", "fit": 1}, "method": "One abrupt interface between two stoichiometric slabs in vacuum, at 0 K, with the film strained to the substrate. Indices are on the axes of each space group's standard setting. Each crystal was relaxed beforehand in r²SCAN+rVV10 in VASP. The learned potential PET-MAD ranked its faces and endings, and with D3 chose the arrangement, and but for magnetic metals and some other magnets set the film's thinning and inner displacements and each slab's far face, which DFT holds as they are. r²SCAN+rVV10 in our DFT code (PAW, 480 eV, dipole correction) relaxed up to 6 Å on each side of the interface, and the same atoms of each slab alone, for up to three pairs of endings. The values are those of the pair with the highest work of separation less the cost of its two cuts, which is the potential's less what the bare slabs gain in DFT.", "check_against_measurements": {"summary": "The works were compared with published values for 30 pairs. The 6 pairs of solid elements, whose values rest on estimated surface energies, were 0.27 J/m² off (root mean square), but the 24 of a metal on a carbide, nitride or boride, mostly measured as liquid drops and then raised by 28% (the median by which the solid metals' calculated surface energies exceed their liquids' measured surface tensions), were 1.3 J/m² too high on average, and their differences hardly beat predicting none (1.15 against 1.26 J/m²). The work functions of 41 faces, nearly all of elements, were 0.31 eV off, and 0.11 eV too low on average. Works between other compounds, and the distance, are unchecked. About a fifth of the library was added after this comparison: most of its magnets, ordered alloys and semimetals, every crystal of over 24 atoms, and those with Pr, Nd or a noble gas.", "properties": {"work of separation": {"bar": "missed, with an error in a change of 1.18 J/m², against a bar of 0.45 and 1.44 for predicting no change", "least_change_taken_as_resolved": "1.45 J/m²"}, "contact potential": {"bar": "missed, with an error in a change of 0.41 eV, against a bar of 0.30 and 0.82 for predicting no change", "least_change_taken_as_resolved": "0.45 eV"}}}, "warnings": ["Nothing tests how far the two crystals would react in time, or whether this interface could be grown. Other faces, endings or oxygen contents can give very different values."], "substrate": {"formula": "TiO", "space_group": "C2/m", "lattice_lengths_A": [9.291, 4.128, 5.825], "face": "(20-1)", "cells_in_the_ending": 1, "outer_planes_before_relaxing": "Ti₃O₂, TiO₃ at 2.1 Å, Ti at 2.3 Å", "on_the_relaxed_bare_face": "each element's outermost atom lies at a depth of 0.0 Å for O and 0.4 Å for Ti", "bare_work_function_eV": 2.81}, "film": {"formula": "SrMg", "space_group": "Pm-3m", "lattice_lengths_A": [4.179, 4.179, 4.179], "face": "(100)", "cells_in_the_ending": 1, "outer_planes_before_relaxing": "Mg, Sr at 2.1 Å", "on_the_relaxed_bare_face": "each element's outermost atom lies at a depth of 0.0 Å for Mg and 1.8 Å for Sr", "note": "The lattice lengths are the unstrained crystal's, and the bare levels the strained film's.", "bare_work_function_eV": 3.4}, "fit": "3 cells of SrMg(100) on 2 of TiO(20-1), with [010] along [010], in 51.8 Å² and 78 atoms; the film is strained by +0.1% and −1.2% in the plane and +0.5% along its normal", "values": {"work_of_separation_J_per_m2": 1.4, "shortest_distance_across_A": 2.09, "contact_potential_eV": 0.59}, "standard_errors": {}, "definitions": {"work_of_separation_J_per_m2": "The energy to part the interface into two relaxed slabs, with the film still strained.", "shortest_distance_across_A": "The shortest distance between an atom of the substrate and one of the film.", "contact_potential_eV": "The film's work function less the substrate's, on the bare faces that join."}, "search": ["the learned potential PET-MAD, with D3's dispersion, relaxed 32 placings of 4 pairs of endings, and has a work of separation of 1.45 J/m² for this one", "TiO ends, before relaxing and in one cell of its face, in Ti₃O₂, TiO₃ at 2.1 Å, Ti at 2.3 Å", "SrMg ends, before relaxing and in one cell of its face, in Mg, Sr at 2.1 Å"], "other_endings": ["in the same DFT with TiO ending in TiO₃, Ti at 0.3 Å, Ti₃O₂ at 2.2 Å and SrMg ending in Sr, Mg at 2.1 Å, which ranks 0.08 J/m² behind: contact potential +0.24 eV and work of separation 1.28 J/m², with a bare work function of 2.53 eV for TiO, a bare work function of 2.77 eV for SrMg and Sr–O nearest across (its joined cell's furthest atom, of Sr, moved 2.23 Å; less sure, for a rearranged joined cell, the start of a reaction or of mixing and a slab that may have changed form)", "in the same DFT with TiO ending in TiO₃, Ti at 0.3 Å, Ti₃O₂ at 2.2 Å, which ranks 0.16 J/m² behind: contact potential +0.87 eV and work of separation 1.20 J/m², with a bare work function of 2.53 eV for TiO and Mg–O nearest across (its joined cell's furthest atom, of Mg, moved 1.77 Å; less sure, for a rearranged joined cell and a slab that may have changed form)"], "bonding": "shortest distance across 2.09 Å (Mg–O, the film's atom first); contacts within 1.17 times their covalent radii and 0.7 Å of both atoms' shortest: Mg–O 3.9 per nm² at 2.09–2.16 Å, Mg–Ti 7.7 per nm² at 2.97–3.03 Å", "structure": {"cell_A": [[4.128, 0.0, 0.0], [0.0, 12.544, 0.0], [0.0, 0.0, 35.84]], "symbols": "Ti O O O Ti O Ti Ti Ti O Ti O O O Ti O Ti Ti Ti O Ti O O O Ti O Ti Ti Ti O Ti O O O Ti O Ti Ti Ti O Ti O O O Ti O Ti Ti Ti O Ti O O O Ti O Ti Ti Ti O Sr Mg Sr Mg Sr Mg Sr Mg Sr Mg Sr Mg Sr Mg Sr Mg Sr Mg", "substrate_atoms": 60, "positions_from_the_learned_potential_A": [[4.12, 6.04, 6.79], [2.06, 1.86, 6.69], [4.12, 4.13, 6.71], [2.06, 6.3, 6.68], [4.12, 2.16, 6.82], [4.13, 6.19, 8.76], [4.13, 4.05, 8.76], [2.06, 2.05, 8.75], [2.06, 6.24, 8.77], [2.06, 4.14, 8.84], [4.13, 1.94, 10.72], [0.0, 4.07, 10.84], [2.06, 6.21, 10.84], [2.06, 2.07, 10.83], [2.06, 4.2, 10.95], [0.0, 2.01, 12.83], [2.07, 6.17, 12.87], [4.12, 4.12, 12.88], [2.07, 2.07, 12.9], [0.0, 6.23, 12.95], [2.07, 4.05, 14.89], [2.07, 6.17, 14.95], [2.06, 2.03, 14.93], [0.0, 4.16, 14.93], [2.07, 0.01, 15.04], [2.07, 4.08, 17.0], [2.07, 2.0, 16.96], [0.0, 12.52, 16.92], [0.0, 4.04, 16.99], [0.0, 1.99, 17.1], [2.06, 12.31, 6.79], [4.12, 8.13, 6.69], [2.06, 10.4, 6.71], [4.12, 0.03, 6.68], [2.06, 8.44, 6.82], [2.06, 12.47, 8.76], [2.06, 10.32, 8.76], [4.12, 8.33, 8.75], [4.12, 12.51, 8.77], [4.13, 10.41, 8.84], [2.06, 8.21, 10.72], [2.06, 10.34, 10.84], [4.12, 12.48, 10.84], [4.13, 8.34, 10.83], [0.0, 10.47, 10.95], [2.07, 8.29, 12.84], [0.0, 12.44, 12.85], [2.06, 10.38, 12.88], [0.0, 8.34, 12.92], [2.07, 12.49, 12.92], [0.0, 10.3, 14.93], [0.0, 12.44, 14.91], [4.13, 8.3, 14.97], [2.07, 10.42, 14.93], [0.0, 6.3, 15.07], [0.01, 10.41, 17.07], [0.0, 8.28, 17.04], [2.06, 6.22, 17.03], [2.07, 10.3, 17.0], [2.07, 8.29, 17.14], [2.06, 8.27, 29.16], [4.12, 6.18, 27.07], [2.06, 8.27, 24.98], [4.12, 6.29, 22.71], [2.06, 8.28, 20.4], [4.12, 6.02, 19.12], [2.06, 4.09, 29.16], [4.12, 2.0, 27.07], [2.06, 4.09, 24.98], [4.13, 2.05, 22.9], [2.06, 4.05, 20.81], [4.12, 1.84, 19.25], [2.06, 12.45, 29.16], [4.12, 10.36, 27.07], [2.06, 12.45, 24.98], [4.13, 10.21, 22.77], [2.06, 12.48, 20.99], [4.12, 10.7, 19.21]], "relaxed_positions_A": [[4.12, 6.04, 6.79], [2.06, 1.86, 6.69], [4.12, 4.13, 6.71], [2.06, 6.3, 6.68], [4.12, 2.16, 6.82], [4.13, 6.19, 8.76], [4.13, 4.05, 8.76], [2.06, 2.05, 8.75], [2.06, 6.24, 8.77], [2.06, 4.14, 8.84], [4.13, 1.94, 10.72], [0.0, 4.07, 10.84], [2.06, 6.21, 10.84], [2.06, 2.07, 10.83], [2.06, 4.2, 10.95], [-0.0, 2.02, 12.82], [2.06, 6.17, 12.85], [4.13, 4.13, 12.88], [2.06, 2.11, 12.88], [-0.0, 6.25, 12.96], [2.06, 4.06, 14.86], [2.06, 6.17, 14.92], [2.06, 2.08, 14.93], [-0.0, 4.25, 14.93], [2.06, 0.1, 15.09], [2.06, 4.17, 16.96], [2.06, 2.06, 16.93], [-0.0, 12.58, 16.89], [-0.0, 4.18, 16.97], [-0.0, 2.07, 17.18], [2.06, 12.31, 6.79], [4.12, 8.13, 6.69], [2.06, 10.4, 6.71], [4.12, 0.03, 6.68], [2.06, 8.44, 6.82], [2.06, 12.47, 8.76], [2.06, 10.32, 8.76], [4.12, 8.33, 8.75], [4.12, 12.51, 8.77], [4.13, 10.41, 8.84], [2.06, 8.21, 10.72], [2.06, 10.34, 10.84], [4.12, 12.48, 10.84], [4.13, 8.34, 10.83], [0.0, 10.47, 10.95], [2.06, 8.3, 12.83], [-0.0, 12.44, 12.84], [2.06, 10.4, 12.88], [-0.0, 8.39, 12.89], [2.06, 12.51, 12.96], [-0.0, 10.32, 14.96], [-0.0, 12.44, 14.89], [4.13, 8.35, 14.95], [2.06, 10.5, 14.92], [-0.0, 6.38, 15.09], [-0.0, 10.47, 17.08], [-0.0, 8.35, 16.98], [2.06, 6.31, 16.96], [2.06, 10.41, 16.96], [2.06, 8.36, 17.07], [2.06, 8.34, 29.28], [4.13, 6.25, 27.19], [2.06, 8.34, 25.1], [4.13, 6.3, 22.9], [2.06, 8.38, 20.77], [4.13, 6.21, 19.13], [2.06, 4.16, 29.28], [4.13, 2.07, 27.19], [2.06, 4.16, 25.1], [4.13, 2.1, 23.02], [2.06, 4.15, 20.91], [4.13, 1.91, 19.27], [2.06, 12.52, 29.28], [4.13, 10.43, 27.19], [2.06, 12.52, 25.1], [4.13, 10.37, 22.98], [2.06, 12.53, 21.07], [4.13, 10.68, 19.23]], "largest_force_eV_per_A": 0.07}, "run_times": ["structure search with the learned potential PET-MAD and D3 (78 atoms): 120 s on 16 vCPUs (Intel Xeon).", "r²SCAN+rVV10 relaxation of a slab in our DFT code, 3 runs (60 to 78 atoms): 69 to 406 s each on 16 vCPUs (AMD EPYC, Intel Xeon).", "r²SCAN+rVV10 single point of a slab in our DFT code, 3 runs (60 to 78 atoms): 63 to 149 s each on 16 vCPUs (AMD EPYC, Intel Xeon).", "r²SCAN+rVV10 relaxation of a slab in our DFT code, 4 runs (18 to 78 atoms): 54 to 1,122 s each on 16 vCPUs (Intel Xeon).", "r²SCAN+rVV10 single point of a slab in our DFT code, 4 runs (18 to 78 atoms): 78 to 576 s each on 16 vCPUs (Intel Xeon)."]}